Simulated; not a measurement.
{"material": "amorphous Nd₂O₃ on monolayer MoTe₂", "family": "amorphous insulators on monolayer channels", "design": {"channel": "MoTe2", "host": "Nd", "guest": null, "share": 0.5, "nitrogen": 0}, "what": "one periodic stack of partly crystallised Nd₂O₃ and monolayer MoTe₂, with two interfaces", "formula": "Mo12Nd50H8O79Te24", "method": "A stack is periodic, with one perfect trigonal prismatic sheet of 12 formula units between the two faces of a film of the insulator. The film was melted and quenched alone by the learned potential PET-MAD, with every mass set to 25 u, and four hydrogens on each face, which extra anions balance (two H₂O in an oxide). Restraints kept it within 21 Å, the anions apart, and each hydrogen on an anion near its face. That potential, with D3's dispersion, laid the sheet on the film and set the stack's height. Then r²SCAN+rVV10 relaxed its atoms for up to about eight steps at Γ, and r²SCAN at one other k-point lined up the sheet and the film's middle by the potentials at their atoms. The insulator's edges are medians over 6 cells of the glass alone, which PET-MAD quenched and r²SCAN relaxed. They are from PBE0 with 1/ε∞ of exact exchange, in one snapshot of PET-MAD's zero-point and 300 K vibrations. The sheet is cut from the 2H crystal, as r²SCAN+rVV10 relaxes that. Its edges are the free sheet's in HSE06, each moved as spin–orbit coupling moves r²SCAN's. The code is our DFT code, but for the crystal, the spin–orbit shifts and the glass's ε∞, which are VASP's.", "check_against_measurements": {"summary": "This method failed its check, against 20 barriers for holes by photoemission on MoS₂ and WS₂ of one or more layers. A change of insulator was 1.31 eV off (root mean square), where 0.5 was allowed and predicting no change gives 1.28. The values were 1.0 eV off, and the worst, one each of TiO₂ and ZnO, 2.5 eV. Three changes of channel on silica were 0.95 eV off, against 0.57. Six conduction edges by internal photoemission were from 0.4 eV too low to 1.4 eV too high. These figures are from before hydrogen was tethered to the anions in the melt. The channel's gap, which the barrier for electrons subtracts, is unchecked, as are the density, the permittivity and the bonds.", "properties": {}}, "known_limit": "Where our DFT code holds a lanthanide's 4f shell in the core, it uses pslibrary's PAW files with an added f projector. That projector was set by agreement with VASP, so a repeat in VASP isn't wholly independent.", "caveats": ["The barriers rest on the dipoles of the film's faces, which the potential and the assumed amount of hydrogen set, and the standard errors leave that out. The potential feels no long-range field, and nothing keeps a film unpolarised. So a stack's barriers are for the film's middle, between faces whose own can differ by 2 eV. An insulator that is grown on a sheet may meet it quite differently, and its screening of the sheet's gap isn't included.", "A stack has a gap if r²SCAN gives it over 0.3 eV at its one k-point. The others are averaged in, and the mean is unsound if they are the majority.", "The learned potential treated Nd as La. DFT has Nd with its 4f shell in the core, so the edges leave out any 4f levels.", "By our own rule, a cell is partly crystallised if its cations' strongest Bragg peak is over half a perfect crystal's. Glassy ones have 0.15 to 0.4 of it, and some lie between.", "The hybrid's gaps of these glasses can miss those of real films by about 2 eV either way. Silica's is 9.9 eV against a measured 8.9 (Afanas'ev and Stesmans, 2000).", "The quick quench leaves defects in some films, such as molecules of water, or silicon with under four anions."], "this_stack": {"electron_barrier_ev": 3.322, "hole_barrier_ev": 0.257, "r2scan_gap_at_one_k_point_ev": 0.662}, "mean_of_all_stacks": {"electron_barrier_ev": 2.948, "hole_barrier_ev": 0.632, "percent_with_a_gap": 93.75}, "partly_crystallised": true, "strongest_bragg_peak_of_the_cations": 0.632, "closest_pair_across_without_hydrogen": {"atoms": "Te–O", "angstrom": 2.92}, "hydrogens_on_no_anion": 0, "quench_ps": 15.3, "structure_from_learned_potential": {"lattice_angstrom": [[12.271, 0.0, 0.0], [-6.135, 10.627, 0.0], [0.0, 0.0, 26.196]], "sites_fractional": [["Mo", 0.1199, 0.6501, 0.0646], ["Te", 0.7877, 0.3187, 0.9947], ["Te", 0.7899, 0.3223, 0.1295], ["Mo", 0.2903, 0.9887, 0.0652], ["Te", 0.9533, 0.6509, 0.9958], ["Te", 0.9522, 0.6534, 0.131], ["Mo", 0.1216, 0.1536, 0.0636], ["Te", 0.7883, 0.8198, 0.9933], ["Te", 0.7886, 0.8202, 0.132], ["Mo", 0.2913, 0.4865, 0.0626], ["Te", 0.957, 0.1528, 0.9941], ["Te", 0.9564, 0.1541, 0.132], ["Mo", 0.4494, 0.8124, 0.0654], ["Te", 0.1238, 0.4879, 0.994], ["Te", 0.1256, 0.4834, 0.1306], ["Mo", 0.4576, 0.3187, 0.0633], ["Te", 0.1228, 0.9871, 0.9962], ["Te", 0.1205, 0.9869, 0.1322], ["Mo", 0.6229, 0.6547, 0.063], ["Te", 0.2902, 0.3184, 0.9949], ["Te", 0.2902, 0.3195, 0.1311], ["Mo", 0.7924, 0.9865, 0.0632], ["Te", 0.4552, 0.6528, 0.9946], ["Te", 0.4558, 0.65, 0.1326], ["Mo", 0.6201, 0.1527, 0.0635], ["Te", 0.2853, 0.8191, 0.9982], ["Te", 0.2857, 0.8176, 0.1337], ["Mo", 0.7857, 0.4865, 0.0628], ["Te", 0.4553, 0.1514, 0.9941], ["Te", 0.4571, 0.1542, 0.1332], ["Mo", 0.9536, 0.8203, 0.0633], ["Te", 0.6208, 0.4865, 0.9938], ["Te", 0.622, 0.4874, 0.1318], ["Mo", 0.9571, 0.3195, 0.0622], ["Te", 0.6166, 0.9797, 0.9982], ["Te", 0.6214, 0.9832, 0.1306], ["Nd", 0.1703, 0.6718, 0.5144], ["Nd", 0.8929, 0.0092, 0.7527], ["Nd", 0.7239, 0.9484, 0.2704], ["Nd", 0.3017, 0.2212, 0.6142], ["O", 0.854, 0.6547, 0.8376], ["O", 0.0454, 0.1019, 0.8388], ["O", 0.5553, 0.53, 0.5256], ["Nd", 0.6232, 0.8831, 0.8485], ["O", 0.5145, 0.6327, 0.395], ["Nd", 0.1769, 0.3514, 0.5125], ["O", 0.4564, 0.845, 0.6733], ["Nd", 0.1874, 0.6948, 0.2803], ["Nd", 0.2833, 0.255, 0.845], ["O", 0.0004, 0.2609, 0.7661], ["Nd", 0.5015, 0.9847, 0.5044], ["O", 0.4849, 0.3345, 0.3924], ["Nd", 0.3792, 0.1005, 0.3802], ["O", 0.2761, 0.553, 0.709], ["Nd", 0.2938, 0.8673, 0.8313], ["O", 0.9746, 0.9034, 0.5317], ["O", 0.5421, 0.9505, 0.2779], ["Nd", 0.8546, 0.676, 0.5035], ["O", 0.5901, 0.1516, 0.358], ["O", 0.4226, 0.138, 0.6786], ["O", 0.8514, 0.3436, 0.835], ["O", 0.8691, 0.1148, 0.3177], ["O", 0.5187, 0.3372, 0.8394], ["O", 0.0144, 0.737, 0.6773], ["O", 0.9421, 0.9015, 0.3501], ["Nd", 0.1826, 0.9899, 0.4982], ["Nd", 0.6333, 0.9028, 0.6231], ["O", 0.944, 0.5478, 0.7595], ["O", 0.9596, 0.5698, 0.5382], ["O", 0.7225, 0.028, 0.7782], ["O", 0.7505, 0.1055, 0.8876], ["O", 0.7689, 0.7605, 0.274], ["O", 0.616, 0.8697, 0.5353], ["Nd", 0.5152, 0.6805, 0.4873], ["O", 0.7064, 0.4341, 0.6665], ["Nd", 0.5121, 0.3351, 0.7372], ["O", 0.7359, 0.1348, 0.6738], ["O", 0.2982, 0.6169, 0.3347], ["Nd", 0.8542, 0.593, 0.2721], ["O", 0.2792, 0.8786, 0.7426], ["O", 0.282, 0.8883, 0.5375], ["O", 0.0999, 0.7768, 0.8857], ["Nd", 0.8494, 0.3187, 0.7397], ["O", 0.7192, 0.4188, 0.4693], ["Nd", 0.7506, 0.1033, 0.3941], ["O", 0.2623, 0.4002, 0.4283], ["O", 0.5235, 0.0179, 0.5918], ["Nd", 0.3085, 0.5703, 0.6194], ["O", 0.9237, 0.0926, 0.4294], ["Nd", 0.6343, 0.5631, 0.8471], ["Nd", 0.0445, 0.1128, 0.3649], ["O", 0.3618, 0.4543, 0.7879], ["O", 0.7124, 0.121, 0.4788], ["O", 0.2757, 0.8618, 0.3494], ["Nd", 0.3797, 0.4465, 0.362], ["O", 0.1159, 0.3293, 0.3323], ["Nd", 0.8584, 0.6904, 0.7407], ["O", 0.2679, 0.2139, 0.5249], ["O", 0.998, 0.4276, 0.6742], ["O", 0.3949, 0.7866, 0.8872], ["O", 0.813, 0.6064, 0.3573], ["O", 0.2902, 0.2056, 0.7622], ["O", 0.184, 0.3454, 0.6097], ["O", 0.7922, 0.8549, 0.8255], ["Nd", 0.0632, 0.8106, 0.3722], ["Nd", 0.9524, 0.8847, 0.6233], ["Nd", 0.9736, 0.2386, 0.855], ["O", 0.4132, 0.3991, 0.6733], ["O", 0.1843, 0.9977, 0.6227], ["Nd", 0.973, 0.562, 0.846], ["O", 0.8112, 0.835, 0.6966], ["Nd", 0.4973, 0.6461, 0.7287], ["Nd", 0.1992, 0.3315, 0.7227], ["O", 0.8172, 0.6678, 0.5911], ["Nd", 0.3173, 0.9, 0.6263], ["O", 0.5023, 0.0173, 0.8281], ["O", 0.6645, 0.8925, 0.3552], ["O", 0.5098, 0.3049, 0.5801], ["O", 0.074, 0.4637, 0.4761], ["Nd", 0.7364, 0.7522, 0.3767], ["O", 0.0628, 0.7693, 0.461], ["O", 0.7742, 0.1621, 0.2352], ["Nd", 0.9323, 0.3285, 0.2933], ["O", 0.0362, 0.5551, 0.3308], ["Nd", 0.1162, 0.4726, 0.3905], ["O", 0.8207, 0.3231, 0.5877], ["Nd", 0.5406, 0.0007, 0.7386], ["O", 0.6315, 0.2344, 0.7627], ["Nd", 0.7116, 0.3881, 0.3807], ["Nd", 0.6028, 0.5253, 0.6131], ["O", 0.1821, 0.3712, 0.8729], ["Nd", 0.4941, 0.3295, 0.4909], ["O", 0.0228, 0.8907, 0.7744], ["Nd", 0.9804, 0.8909, 0.8581], ["Nd", 0.86, 0.3437, 0.5015], ["O", 0.3098, 0.5771, 0.5311], ["O", 0.7472, 0.7776, 0.4643], ["O", 0.852, 0.0069, 0.6008], ["Nd", 0.6283, 0.2181, 0.8497], ["O", 0.6323, 0.5649, 0.7588], ["O", 0.5318, 0.6694, 0.6365], ["O", 0.9994, 0.514, 0.2343], ["O", 0.9656, 0.2267, 0.5344], ["O", 0.8729, 0.324, 0.3852], ["O", 0.0434, 0.7578, 0.2811], ["O", 0.3866, 0.1633, 0.288], ["O", 0.4747, 0.7764, 0.7847], ["Nd", 0.1476, 0.6475, 0.7207], ["O", 0.0764, 0.1136, 0.6916], ["O", 0.7469, 0.3655, 0.29], ["Nd", 0.5786, 0.1518, 0.2704], ["O", 0.4189, 0.8032, 0.4515], ["Nd", 0.1958, 0.0129, 0.7198], ["O", 0.2533, 0.0415, 0.8644], ["Nd", 0.9214, 0.5433, 0.6242], ["Nd", 0.4425, 0.8078, 0.3644], ["O", 0.1766, 0.6424, 0.812], ["O", 0.5302, 0.6549, 0.8707], ["Nd", 0.9419, 0.2306, 0.6216], ["Nd", 0.3224, 0.5779, 0.8447], ["O", 0.4141, 0.1064, 0.4668], ["O", 0.1927, 0.675, 0.6118], ["O", 0.1738, 0.0288, 0.4058], ["Nd", 0.6206, 0.2235, 0.6286], ["Nd", 0.8409, 0.9944, 0.5092], ["H", 0.8541, 0.8166, 0.2868], ["H", 0.78, 0.1803, 0.1992], ["H", 0.3233, 0.1345, 0.2617], ["H", 0.9902, 0.5003, 0.1981], ["H", 0.1257, 0.7859, 0.9209], ["H", 0.7464, 0.1036, 0.9243], ["H", 0.2642, 0.0345, 0.9005], ["H", 0.3914, 0.7925, 0.9236]]}, "structure_after_r2scan": {"lattice_angstrom": [[12.271, 0.0, 0.0], [-6.135, 10.627, 0.0], [0.0, 0.0, 26.196]], "sites_fractional": [["Mo", 0.0747, 0.6066, 0.0593], ["Te", 0.7435, 0.278, 0.9894], ["Te", 0.7451, 0.2769, 0.124], ["Mo", 0.2459, 0.943, 0.0596], ["Te", 0.9127, 0.6093, 0.9887], ["Te", 0.9093, 0.6094, 0.1276], ["Mo", 0.0808, 0.1096, 0.0579], ["Te", 0.7457, 0.7746, 0.9872], ["Te", 0.7442, 0.7756, 0.1257], ["Mo", 0.2475, 0.4414, 0.0566], ["Te", 0.9172, 0.1083, 0.9882], ["Te", 0.9126, 0.1079, 0.1256], ["Mo", 0.4092, 0.7708, 0.0579], ["Te", 0.0788, 0.4432, 0.9882], ["Te", 0.0788, 0.4365, 0.1243], ["Mo", 0.4138, 0.2747, 0.0575], ["Te", 0.0801, 0.9425, 0.9899], ["Te", 0.0776, 0.9421, 0.1272], ["Mo", 0.5768, 0.6101, 0.0565], ["Te", 0.2478, 0.2744, 0.988], ["Te", 0.2478, 0.2758, 0.1261], ["Mo", 0.7479, 0.9421, 0.0564], ["Te", 0.4105, 0.6075, 0.987], ["Te", 0.4109, 0.6065, 0.1265], ["Mo", 0.5768, 0.1073, 0.0571], ["Te", 0.2413, 0.7738, 0.9918], ["Te", 0.2443, 0.7732, 0.1278], ["Mo", 0.7454, 0.4462, 0.0574], ["Te", 0.4105, 0.1064, 0.9887], ["Te", 0.4147, 0.11, 0.1273], ["Mo", 0.9115, 0.7748, 0.0578], ["Te", 0.5782, 0.4436, 0.9881], ["Te", 0.5783, 0.4446, 0.1259], ["Mo", 0.9116, 0.2728, 0.0561], ["Te", 0.5765, 0.9385, 0.9895], ["Te", 0.5796, 0.9406, 0.1253], ["Nd", 0.1829, 0.6854, 0.5223], ["Nd", 0.9105, 0.0265, 0.7484], ["Nd", 0.7396, 0.9567, 0.2847], ["Nd", 0.3041, 0.2293, 0.613], ["O", 0.8525, 0.6647, 0.8316], ["O", 0.0301, 0.0958, 0.8328], ["O", 0.5311, 0.5239, 0.5293], ["Nd", 0.6421, 0.9093, 0.8418], ["O", 0.5216, 0.6468, 0.4019], ["Nd", 0.1856, 0.366, 0.5158], ["O", 0.5007, 0.8637, 0.6849], ["Nd", 0.202, 0.7062, 0.2932], ["Nd", 0.3163, 0.2841, 0.8389], ["O", 0.0177, 0.2766, 0.7608], ["Nd", 0.5141, 0.995, 0.51], ["O", 0.4883, 0.3396, 0.3949], ["Nd", 0.3948, 0.1155, 0.3853], ["O", 0.2919, 0.5651, 0.7101], ["Nd", 0.3138, 0.8658, 0.8194], ["O", 0.9924, 0.9203, 0.5369], ["O", 0.5522, 0.9482, 0.2866], ["Nd", 0.8825, 0.7068, 0.5088], ["O", 0.6036, 0.1586, 0.3669], ["O", 0.4545, 0.1407, 0.6865], ["O", 0.8709, 0.3615, 0.8344], ["O", 0.8803, 0.1296, 0.3268], ["O", 0.5398, 0.3624, 0.842], ["O", 0.0094, 0.7395, 0.6716], ["O", 0.9473, 0.9125, 0.3566], ["Nd", 0.201, 0.0022, 0.5003], ["Nd", 0.6532, 0.9107, 0.6244], ["O", 0.9457, 0.5596, 0.7528], ["O", 0.9719, 0.586, 0.5418], ["O", 0.7461, 0.0553, 0.7772], ["O", 0.7624, 0.1191, 0.8855], ["O", 0.7706, 0.7747, 0.2819], ["O", 0.6335, 0.8836, 0.5375], ["Nd", 0.527, 0.695, 0.4926], ["O", 0.7032, 0.4409, 0.6646], ["Nd", 0.5355, 0.3619, 0.7318], ["O", 0.7521, 0.163, 0.677], ["O", 0.302, 0.62, 0.3458], ["Nd", 0.8825, 0.5954, 0.2878], ["O", 0.2802, 0.88, 0.7334], ["O", 0.2947, 0.9028, 0.5434], ["O", 0.113, 0.7949, 0.8747], ["Nd", 0.8667, 0.3347, 0.738], ["O", 0.7167, 0.4128, 0.4743], ["Nd", 0.7659, 0.1169, 0.4033], ["O", 0.2541, 0.3972, 0.4325], ["O", 0.5384, 0.0228, 0.5974], ["Nd", 0.3205, 0.5761, 0.62], ["O", 0.9377, 0.1095, 0.438], ["Nd", 0.6321, 0.5945, 0.8357], ["Nd", 0.0535, 0.1265, 0.3735], ["O", 0.411, 0.4905, 0.7962], ["O", 0.7225, 0.1347, 0.4857], ["O", 0.2899, 0.8692, 0.3564], ["Nd", 0.3794, 0.4602, 0.3694], ["O", 0.1259, 0.3385, 0.3376], ["Nd", 0.8613, 0.7041, 0.7358], ["O", 0.2692, 0.2216, 0.5269], ["O", 0.0083, 0.4461, 0.6719], ["O", 0.3558, 0.7748, 0.8941], ["O", 0.8157, 0.61, 0.3666], ["O", 0.3125, 0.2403, 0.7567], ["O", 0.1894, 0.3534, 0.6161], ["O", 0.7834, 0.8479, 0.8183], ["Nd", 0.0814, 0.8353, 0.378], ["Nd", 0.9703, 0.8992, 0.6267], ["Nd", 0.9875, 0.2509, 0.8473], ["O", 0.4204, 0.4065, 0.6687], ["O", 0.2059, 0.0125, 0.6328], ["Nd", 0.9797, 0.5785, 0.8359], ["O", 0.8173, 0.8542, 0.6925], ["Nd", 0.5074, 0.6817, 0.7253], ["Nd", 0.2126, 0.3428, 0.7162], ["O", 0.8174, 0.6785, 0.5928], ["Nd", 0.3362, 0.9165, 0.632], ["O", 0.5179, 0.0332, 0.8245], ["O", 0.6775, 0.906, 0.3675], ["O", 0.5103, 0.3053, 0.5816], ["O", 0.0855, 0.4807, 0.4808], ["Nd", 0.745, 0.7592, 0.3846], ["O", 0.0807, 0.7898, 0.4652], ["O", 0.788, 0.1637, 0.2399], ["Nd", 0.9412, 0.3344, 0.3007], ["O", 0.0345, 0.5625, 0.3373], ["Nd", 0.1168, 0.4769, 0.3967], ["O", 0.8271, 0.3351, 0.5889], ["Nd", 0.5684, 0.0409, 0.7346], ["O", 0.6554, 0.2668, 0.7617], ["Nd", 0.7162, 0.3928, 0.3881], ["Nd", 0.6032, 0.5339, 0.6115], ["O", 0.1967, 0.3781, 0.8677], ["Nd", 0.4987, 0.3358, 0.4944], ["O", 0.0248, 0.9017, 0.7653], ["Nd", 0.985, 0.8934, 0.8473], ["Nd", 0.8726, 0.3589, 0.5042], ["O", 0.3153, 0.5892, 0.5335], ["O", 0.7583, 0.7835, 0.4704], ["O", 0.8688, 0.0273, 0.6048], ["Nd", 0.6467, 0.2401, 0.8444], ["O", 0.642, 0.5876, 0.7481], ["O", 0.5383, 0.6806, 0.6342], ["O", 0.0279, 0.5252, 0.2408], ["O", 0.9769, 0.243, 0.5366], ["O", 0.8843, 0.3364, 0.3929], ["O", 0.0639, 0.7753, 0.2896], ["O", 0.4071, 0.1485, 0.2896], ["O", 0.4682, 0.7865, 0.7915], ["Nd", 0.1491, 0.6501, 0.7137], ["O", 0.0922, 0.1258, 0.6907], ["O", 0.763, 0.369, 0.2966], ["Nd", 0.5983, 0.1533, 0.2815], ["O", 0.4347, 0.8184, 0.4583], ["Nd", 0.2179, 0.0362, 0.7241], ["O", 0.2606, 0.0548, 0.8409], ["Nd", 0.9102, 0.5486, 0.6244], ["Nd", 0.4557, 0.8137, 0.3732], ["O", 0.1827, 0.6446, 0.8056], ["O", 0.5375, 0.6887, 0.8797], ["Nd", 0.9493, 0.2471, 0.6215], ["Nd", 0.3317, 0.5931, 0.842], ["O", 0.4246, 0.1146, 0.4713], ["O", 0.2226, 0.6958, 0.6197], ["O", 0.1881, 0.0445, 0.408], ["Nd", 0.629, 0.2336, 0.6258], ["Nd", 0.8543, 0.0087, 0.5155], ["H", 0.8573, 0.8227, 0.2949], ["H", 0.7901, 0.1842, 0.2044], ["H", 0.3295, 0.0922, 0.2725], ["H", 0.0266, 0.5152, 0.2044], ["H", 0.154, 0.7909, 0.9055], ["H", 0.7561, 0.1157, 0.9221], ["H", 0.2647, 0.028, 0.8752], ["H", 0.4311, 0.788, 0.9112]]}, "definitions": "The barrier for holes is the channel's valence edge less the insulator's, and that for electrons is the insulator's conduction edge less the channel's. By our own rule, the glass's valence edge passes over one filled level for every 20 anions, which in oxides usually puts it 0.2 to 0.7 eV under the highest, and with nitrogen can put it further. Its conduction edge passes over up to as many empty levels that are spread over fewer than ten atoms.", "run_times": ["r²SCAN and HSE06 on the channel in our DFT code, 2 runs (3 to 12 atoms): 17 to 235 s each on 16 vCPUs (AMD EPYC, Intel Xeon).", "melt, quench and vibrations of the glass with PET-MAD, 6 runs (95 atoms): 1,860 to 2,078 s each on 4 vCPUs (AMD EPYC).", "r²SCAN relaxation of the glass in our DFT code, 6 runs (95 atoms): 143 to 691 s each on 16 vCPUs (AMD EPYC, Intel Xeon).", "levels of the glass in our DFT code, once with HSE06 and twice with dielectric-dependent PBE0, 6 runs (95 atoms): 255 to 420 s each on 16 vCPUs (AMD EPYC, Intel Xeon).", "melt and quench of the film with PET-MAD, 16 runs (137 atoms): 1,646 to 2,741 s each on 4 vCPUs (AMD EPYC).", "relaxation of the sheet on the film with PET-MAD and D3, 16 runs (173 atoms): 263 to 683 s each on 4 vCPUs (AMD EPYC, Intel Xeon).", "r²SCAN+rVV10 relaxation of the stack in our DFT code, 16 runs (173 atoms): 135 to 342 s each on 16 vCPUs (AMD EPYC, Intel Xeon)."]}